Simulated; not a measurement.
{"formula": "C7H5Cl2NO", "space_group": "Cc", "property": "effective masses", "method": {"name": "r²SCAN+rVV10 without spin–orbit coupling or phonons, as the bare bands' conductivity masses, averaged over each edge's carriers at 300 K", "program": "The DFT code and BoltzTraP2 26.3.1"}, "notes": ["A carrier's mass is the harmonic mean over directions.", "The distance to the next band is the least at one k-point, among the states within 0.1 eV of the edge.", "Coordinates of k are in the reciprocal axes of the conventional cell.", "The remaining notes are on the crystal's structure and ground state.", "In a crystal of molecules, the gap in r²SCAN+rVV10 was typically 35 to 45% narrower than by G₀W₀ in our tests."], "structure": {"cell": {"a": 7.831, "b": 14.503, "c": 7.033, "beta": 108.22}, "sites": [["C", "4a", 0, 0.0232, 0], ["C", "4a", 0.0144, 0.072, 0.5098], ["C", "4a", 0.024, 0.2301, 0.0017], ["C", "4a", 0.1476, 0.0753, 0.1109], ["C", "4a", 0.1677, 0.118, 0.6241], ["C", "4a", 0.3042, 0.0316, 0.228], ["C", "4a", 0.3113, 0.0636, 0.7329], ["H", "4a", 0.0623, 0.302, 0.0434], ["H", "4a", 0.1748, 0.1925, 0.6279], ["H", "4a", 0.2528, 0.2044, 0.2176], ["H", "4a", 0.3785, 0.4438, 0.409], ["H", "4a", 0.4197, 0.0716, 0.313], ["O", "4a", 0.3855, 0.2904, 0.3676], ["N", "4a", 0.1472, 0.1714, 0.1143], ["Cl", "4a", 0.3311, 0.3638, 0.8694], ["Cl", "4a", 0.5075, 0.1158, 0.8799]], "relaxed_in": "r²SCAN+rVV10", "starting_structure": "a measured one from the Crystallography Open Database"}, "values": {"electron_mass_mₑ": 5.6, "electron_masses_by_direction_mₑ": {"along b": 2.8, "at 2° from the normal to the bc plane": 8.1, "at 2° from c": 20}, "electron_density_of_states_mass_mₑ": 6.2, "effective_density_of_conduction_states_at_300_K_per_cm3": 3.8e+20, "conduction_bottom_at": "Γ", "distance_to_the_next_conduction_band_eV": 0.0, "hole_mass_mₑ": 6.4, "hole_masses_by_direction_mₑ": {"along b": 4.1, "at 4° from c": 6.2, "at 4° from the normal to the bc plane": 16}, "hole_density_of_states_mass_mₑ": 6.0, "effective_density_of_valence_states_at_300_K_per_cm3": 3.7e+20, "valence_top_at": "zone-boundary point k = (0, 1, 0)", "distance_to_the_next_valence_band_eV": 0.04}, "ground_state": {"method": "r²SCAN+rVV10", "program": "dft", "energy_above_hull_meV_per_atom": 268, "magnetic_order": "none"}, "notes_on_the_results": {"notes": ["The remaining notes are on the crystal's structure and ground state.", "Its volume ends 6% smaller than in the measured structure from which it began. The calculation leaves out thermal and zero-point expansion."], "on_the_method": {"known_error": "We have no test on crystals of molecules or on bands as narrow as its electrons' and holes', whose masses depend strongly on the functional, and whose real carriers often hop as small polarons."}}, "run_times": {"this_property": ["r²SCAN+rVV10 single point with band energies, 5 runs (32 atoms, 24 k-points): from 10 s (bands at 46 k-points) to 37 s (bands at 287 k-points) on 16 vCPUs, summing to 2.0 min.", "BoltzTraP2, band interpolation and Boltzmann transport (32 atoms, 7 bands, 327 irreducible k-points): 4 s on 4 vCPUs (AMD EPYC).", "Together these used 33 vCPU-minutes."]}}